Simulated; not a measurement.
{"formula": "MgPd4Pt3", "space_group": "C2/m", "property": "orbital make-up of the electronic states", "method": {"name": "r²SCAN, with Löwdin's projections of the states", "program": "our DFT code", "known_error": "In our tests on 61 crystals, our DFT code and VASP agreed within 0.05 eV on a centre and 1 point on a share nine times in ten, but another choice of orbitals often changes a share by 10 to 60% of itself, and typically moves a centre by 0.1 eV, or by 0.3 for an early metal's d and 0.7 for a metal's p."}, "notes": ["Our DFT code projects the states on free atoms' orbitals, made orthogonal by Löwdin's method, and our own script averages over energy, so counts and shares are approximate.", "A shell's centre is the mean energy of the middle 80% of its filled states, over all its element's atoms, and its marks are the means around their 10% and 90% points. Its count includes its share of the bonds, so a formally empty shell has one too.", "Energies are from the Fermi level, and states are counted down to −12 eV. A shell may have gaps between its marks, so its centre is a mean and needn't be a level. Weight in a distant band can pull a mark far out, and the centre too.", "Densities of states are of both spins, and are converged to about 5%, except beside narrow peaks and in dips. Those at the Fermi level are averaged over about 0.1 eV, so beside a steep edge they take in its tail.", "The rest of the states lies in shells that aren't named, such as most elements' outer s, or in no orbital, as between the atoms. Most metals' empty p shells aren't projected on, so their neighbours' counts and shares take in part of that weight.", "These states are calculated without spin–orbit coupling, which would split Pt 5d."], "values": {"filled_shells": {"Pd 4d": {"electrons_per_atom": 9.3, "centre_eV": -2.71, "lower_mark_eV": -5.0, "upper_mark_eV": -0.6}, "Pt 5d": {"electrons_per_atom": 9.0, "centre_eV": -2.91, "lower_mark_eV": -5.2, "upper_mark_eV": -0.5}}, "states_at_the_fermi_level_per_eV_per_atom": 1.35, "mean_states_per_eV_per_atom_in_ranges_from_the_fermi_level": {"−1.5 to 0 eV": 1.46, "−0.3 to 0 eV": 1.8, "0 to 0.3 eV": 0.88, "0 to 1.5 eV": 0.42}, "shares_at_the_fermi_level_percent": {"Pd 4d": 47, "Pt 5d": 47, "the rest": 6}, "states_at_the_fermi_level_per_eV_per_atom_of_its_element": {"Pd 4d": 1.27, "Pt 5d": 1.69}}, "structure": {"cell": {"a": 8.669, "b": 3.966, "c": 7.956, "beta": 117.65}, "sites": [["Mg", "2a", 0, 0, 0], ["Pd", "4i", 0.247, 0, 0.3724], ["Pd", "4i", 0.2519, 0, 0.8747], ["Pt", "2c", 0, 0, 0.5], ["Pt", "4i", 0.4977, 0, 0.2495]], "relaxed_in": "r²SCAN", "starting_structure": "a calculated one from the Alexandria database"}, "ground_state": {"method": "r²SCAN", "program": "our DFT code", "energy_above_hull_meV_per_atom": 62, "magnetic_order": "none"}, "notes_on_the_results": {"notes": ["Within 1.5 eV of the Fermi level the density of states, per eV and atom and averaged over about 0.1 eV, is highest (1.87) at the lower end of that range. Within 1.5 eV of the Fermi level it is lowest (0.24) at the upper end of that range."]}, "run_times": {"this_property": ["Our DFT code, r²SCAN single point with density of states (8 atoms, 10×10×10 k-mesh, 19×19×19 k-mesh for the density of states): 81 s on 16 vCPUs (AMD EPYC)."]}}